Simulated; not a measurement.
{"formula": "TiCoIr2", "space_group": "P4/mmm", "property": "altermagnetism and spin splitting", "method": {"name": "r²SCAN", "program": "dft", "known_error": "Its classing of a given order agreed with a second analysis for all 137 antiferromagnets in our tests, so it is as sure as the calculated order and structure."}, "notes": ["The values leave out spin–orbit coupling.", "The remaining notes are on the crystal's structure and ground state.", "r²SCAN puts the magnetic metals Cr, Fe and Co too low in energy beside many of their compounds, so one that has been made can seem unstable, most of all where that element is among its competing phases.", "r²SCAN can give a metal moments that are too large, or that the real one lacks, and can choose the wrong order."], "values": {"is_altermagnet": false, "largest_spin_moment_within_a_sphere_μB": 1.59}, "structure": {"cell": {"a": 3.857, "c": 3.638}, "sites": [["Ti", "1a", 0, 0, 0], ["Co", "1c", 0.5, 0.5, 0], ["Ir", "2e", 0, 0.5, 0.5]], "relaxed_in": "r²SCAN", "starting_structure": "a calculated one from the Alexandria database"}, "ground_state": {"method": "r²SCAN", "program": "dft", "energy_above_hull_meV_per_atom": 38, "magnetic_order": "antiferromagnetic"}, "notes_on_the_results": {"notes": ["In the calculated order, spins are parallel out to 3.64 Å, and opposed in all of the Co–Co pairs at 3.86 Å and in all at 5.30 Å. The real crystal's pattern can be another.", "It isn't an altermagnet, since a translation takes one spin's atoms to the other's, which makes the two spins' bands the same at every k-point. None of the orders that were searched is one."]}}